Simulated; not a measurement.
{"formula": "Ti3Sn2V(PO4)6", "space_group": "R3", "property": "band gap and magnetic moments under pressure", "method": {"name": "r²SCAN+U (U = 1.4 eV on Ti and 1 eV on V), from cells of slightly less and more volume with the shape and atoms relaxed, at 0 K", "program": "dft", "known_error": "In our tests of r²SCAN on nine mostly stiff crystals without moments, the gap's dE/d ln V was on average 1.0 eV from the measured one and its dE/dP 7 meV per GPa, though a soft crystal's error per GPa can be many times that, and those tests say nothing of a magnet's slopes."}, "notes": ["The slopes leave out spin–orbit coupling, which can change them.", "The remaining notes are on the crystal's structure and ground state.", "In our tests on oxides, the gap in r²SCAN with a U missed measured ones by 0.5 eV on average, and was about as often too wide as too narrow.", "r²SCAN+U can choose the wrong magnetic order, or give one to a crystal that really has none."], "caution": "Some of these results are doubtful; see the notes after them.", "values": {"gap_slope_with_pressure_meV_per_GPa": null, "gap_slope_with_log_volume_eV": null, "least_direct_gap_slope_with_log_volume_eV": null, "log_moment_slope_with_log_volume": -0.08, "hydrostatic_bulk_modulus_GPa": 48.3}, "structure": {"cell": {"a": 8.417, "c": 23.349}, "sites": [["Ti", "3a", 0, 0, 0], ["Ti", "3a", 0, 0, 0.2072], ["Ti", "3a", 0, 0, 0.5067], ["Sn", "3a", 0, 0, 0.3719], ["Sn", "3a", 0, 0, 0.8292], ["V", "3a", 0, 0, 0.6951], ["P", "9b", -0.0008, 0.7163, 0.1024], ["P", "9b", 0.0455, 0.3781, 0.2693], ["O", "9b", -0.0067, 0.1797, 0.2554], ["O", "9b", 0.0472, 0.8386, 0.0502], ["O", "9b", 0.0592, 0.8559, 0.7602], ["O", "9b", 0.0452, 0.2197, 0.5478], ["O", "9b", 0.1487, 0.6784, 0.8246], ["O", "9b", 0.1864, 0.4444, 0.3178], ["O", "9b", 0.1748, 0.4617, 0.6212], ["O", "9b", 0.1504, 0.6629, 0.1082]], "relaxed_in": "r²SCAN+U (U = 1.4 eV on Ti and 1 eV on V)", "starting_structure": "a calculated one from the Materials Project"}, "ground_state": {"method": "r²SCAN+U", "program": "dft", "energy_above_hull_meV_per_atom": 6, "band_gap_eV": 0.49, "band_gap_with_spin_orbit_eV": 0.49, "magnetic_order": "ferromagnetic", "kind_of_order_is_decided_in_this_method": false}, "notes_on_the_results": {"notes": ["With 2% less and more volume (steps of 0.02 in ln V), and the shape and atoms relaxed, in the same magnetic order, the pressure changes by +0.89 and −1.04 GPa, which is a bulk modulus of 48.3 GPa. Each 1% of volume changes a by 0.43% and c by 0.14%.", "The r²SCAN+U gap changes by −66 meV when squeezed and by +89 meV when stretched. Those make no single slope. The squeezed side alone gives a dE/d ln V of 3.28 eV and the stretched side 4.44, and neither counts as a result.", "The least direct gap changes by −61 meV when squeezed and by +84 meV when stretched. Those make no single slope. The squeezed side alone gives a dE/d ln V of 3.07 eV and the stretched side 4.22, and neither counts as a result.", "The integral of the spin density's size, which is 0.09 μB per atom, changes by +0.14% when squeezed and by −0.19% when stretched, so d ln m/d ln V is −0.08. The net moment doesn't change.", "Its elastic constants didn't settle whether the structure is mechanically stable, and these results are for it with its symmetry kept.", "The remaining notes are on the crystal's structure and ground state.", "The magnetic order is undecided, since the lowest states are too close to rank with confidence.", "The magnetic order is in doubt, since the runs that ranked the orders may have filled the orbitals differently."]}, "run_times": {"this_property": ["r²SCAN+U relaxation in a fixed cell, 5 runs (36 atoms, 98 k-points, spin-polarised): from 94 s (4 steps) to 3.3 min (7 steps) on 16 vCPUs (AMD EPYC), summing to 13 min.", "r²SCAN+U single point with band energies, 3 runs (36 atoms, 98 k-points, spin-polarised): from 60 s to 83 s (both of those: bands at 32 k-points) on 16 vCPUs (AMD EPYC), summing to 3.4 min.", "Together these used 4.2 vCPU-hours."]}}